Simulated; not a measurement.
{"series": "The residual resistivity of Al2Lu (C15) with defects, about 6 for each 100 of all the crystal's sites", "what_changes": "the defect", "about": "These values are gathered from the members' own records, and the series may have further members that aren't given here. A pair of members is compared in the methods that have both. The methods disagree on it if two put it in opposite orders, each by more than any stated margin, and it's otherwise too close to tell if one is within that margin. Signs are counted likewise. A percentage is null where the mean size is within the margin. Agreement between methods doesn't show that they're right.", "quantities": [{"quantity": "the residual resistivity, in µΩ·cm", "methods_and_checks": ["The Kubo–Greenwood formula on plane-wave DFT in VASP, with our own extrapolation from an added scattering rate η to none, in three random supercells of about 200 sites, with their atoms at rest after relaxations by a learned potential and then PBEsol. The cells' scatter leaves a value unsure by several per cent or more, in all the methods alike, so close members' order is unsure. We didn't calculate whether a crystal would hold so much disorder. We compared about 680 of our results with about 3 defects for each 100 sites, in PBEsol, with the dilute limit by another method and program, which they needn't match exactly. In hosts with ample carriers, about 530 defects with no spin gave a median of 0.99 times that limit, with four fifths between 0.78 and 1.22 times, and all between 0.3 and 2.5. Another 70 weak scatterers, whose limit is under 5 µΩ·cm, gave 0.8 to 2.3 times, and 34 that were run with spin 0.2 to 1.9. In semimetals and other hosts with few carriers, 46 gave 0.1 to 3.3 times. That leaves out the cases that we call unresolved and ten whose guests lay in another place, and no larger amount was compared. The functionals share these errors, so their spread is no bound on them. This method narrowly passed its lab check on crystals. r²SCAN (or PBEsol, for three with moments) was off by a factor of 1.32 on average, where our limit for passing is 1.35, against the measured residual resistivities of 21 crystals with 2 to 26% of vacancies or solutes. It gave 0.6 to 1.3 times the measured value, but 3.5 times for one nitride whose perfect crystal is unstable. It put in the right order all ten pairs that differ only in amount, and whose measured values differ by over 20%. None had interstitials or exchanged atoms, and none was of NiAl, TiN, Ru, Mo, Rh or Ir."], "members": [{"member": "Al on sites of Lu", "r²SCAN": 63.4, "PBEsol": 66.7, "LDA": 69.1}, {"member": "Lu on sites of Al", "r²SCAN": 126.0, "PBEsol": 125.0, "LDA": 127.0}, {"member": "vacancies on sites of Al", "r²SCAN": 82.3, "PBEsol": 82.8, "LDA": 84.1}, {"member": "vacancies on sites of Lu", "r²SCAN": 88.1, "PBEsol": 88.7, "LDA": 90.2}], "agreement": {"margin": 2.0, "all methods": {"on_each_member's_sign": {"agree": 4, "disagree": 0}, "on_each_pair's_order": {"agree": 6, "disagree": 0}}, "PBEsol against r²SCAN": {"on_each_member's_sign": {"agree": 4, "disagree": 0}, "on_each_pair's_order": {"agree": 6, "disagree": 0}, "mean_difference": 0.85, "mean_absolute_difference_as_percent_of_the_mean_size": 1.5, "mean_absolute_difference_in_changes_between_members_as_percent_of_their_mean_size": 6.7}, "LDA against r²SCAN": {"on_each_member's_sign": {"agree": 4, "disagree": 0}, "on_each_pair's_order": {"agree": 6, "disagree": 0}, "mean_difference": 2.65, "mean_absolute_difference_as_percent_of_the_mean_size": 2.9, "mean_absolute_difference_in_changes_between_members_as_percent_of_their_mean_size": 7.4}}}]}